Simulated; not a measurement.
{"formula": "Sr4SeS3", "space_group": "P4/mmm", "property": "refractive index and optical absorption", "method": {"name": "r²SCAN+rVV10 by independent particles, moved to HSE06's gap, without excitons, local fields, phonons or spin–orbit coupling", "program": "dft", "known_error": "In our tests on 54 crystals with direct gaps over 1.2 eV, it missed the refractive index measured below the gap by 3% on average, while Abbe numbers were about a quarter too high, and absorption near the edge was often only half the measured."}, "notes": ["The onsets share the error of HSE06's gap. In our tests on 150 semiconductors to which it gave 1 to 4 eV, HSE06 missed the measured gap by 0.3 eV on average, and was up to about 1 eV too narrow in ionic ones.", "The remaining notes are on the crystal's structure and ground state.", "The gap in r²SCAN+rVV10 is typically 20 to 30% too narrow, by our tests."], "caution": "Some of these results are doubtful; see the notes after them.", "values": {"refractive_index_at_long_wavelengths": 2.1, "electronic_permittivity": 4.42, "refractive_index_at_589_nm": 2.19, "birefringence_at_long_wavelengths": 0.001, "birefringence_at_589_nm": 0.002, "abbe_number": 17, "onset_of_direct_absorption_at_1_per_μm_eV": 3.79, "onset_above_band_gap_eV": 0.52, "onset_of_direct_absorption_at_10_per_μm_eV": 3.97, "direct_absorption_at_589_nm_per_μm": 0, "efficiency_of_an_ideal_solar_cell_0.5_μm_thick_by_direct_absorption_percent": 0.6}, "structure": {"cell": {"a": 4.297, "c": 12.145}, "sites": [["Sr", "1a", 0, 0, 0], ["Sr", "1b", 0, 0, 0.5], ["Sr", "2h", 0.5, 0.5, 0.2545], ["Se", "1c", 0.5, 0.5, 0], ["S", "1d", 0.5, 0.5, 0.5], ["S", "2g", 0, 0, 0.2519]], "relaxed_in": "r²SCAN+rVV10", "starting_structure": "a calculated one from the Open Quantum Materials Database"}, "ground_state": {"method": "r²SCAN+rVV10", "program": "dft", "energy_above_hull_meV_per_atom": 9, "magnetic_order": "none"}, "notes_on_the_results": {"notes": ["Every transition is moved up by 0.54 eV, which makes the least direct gap 3.26 eV, as in HSE06. That is also its band gap.", "The transition across r²SCAN+rVV10's least direct gap, at Γ, is weak: its Kane energy 2|p|²/m is 0.14 eV, as a mean over polarisations (0.20 across c and 0.00 along c). That is summed over the 2 transitions within about 0.03 eV of the lowest. The first transition at that point whose mean Kane energy is 1 eV or more lies 0.62 eV higher.", "Direct absorption that is under 1 per μm, but can still matter in a thick piece, begins at the least direct gap of 3.26 eV.", "Some polarisation reaches 1 per μm at 3.70 eV, and at 3.82 eV all of them do, a spread of 0.12 eV. By axis, it is first reached at 3.70 eV across c and 3.82 eV along c.", "Up to 10 eV, the mean ε₂, smoothed, has peaks of 6.6 at 7.1 eV and 6.8 at 7.9 eV.", "Spin–orbit coupling, which is left out, narrows the least direct gap by 0.11 eV, and may move the onsets by as much."]}, "run_times": {"this_property": ["HSE06 single point with band energies (8 atoms, 50 k-points, bands at 2 k-points): 14 s on 16 vCPUs (AMD EPYC).", "r²SCAN+rVV10 single point with independent-particle optics, 2 runs (8 atoms, 100 k-points): 16 s (1 k-point for the optics, 38 empty bands) and 93 s (61 empty bands) on 4 vCPUs (AMD EPYC).", "Together these used 11 vCPU-minutes."]}}